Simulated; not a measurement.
{"formula": "ZrTi4Co", "space_group": "C2/m", "property": "Bader charges", "method": {"name": "r²SCAN, with Bader's analysis of the density", "program": "our DFT code", "known_error": "In our tests on over 100 crystals, our DFT code's and VASP's mean charges of an element differed by 0.01 e in the median, and by about 0.3 e at most, in perchlorates, where our DFT code's match a calculation with all the electrons."}, "notes": ["Sites are numbered by element in the order of the structure's list, and are given only where an element's atoms differ by 0.05 e or more.", "A Bader charge is not an oxidation state: in a salt it's usually smaller, and in an alloy it also counts how the atoms share the space.", "Our own script averages the atoms' charges, and gives any maximum of the density on a bond between two like atoms of a non-metal or metalloid to those atoms.", "Electrons between the atoms, as in an electride, count as an atom's unless the density has a maximum there.", "The remaining notes are on the crystal's structure and ground state.", "r²SCAN puts the magnetic metals Cr, Fe and Co too low in energy beside many of their compounds, so one that has been made can seem unstable, most of all where that element is among its competing phases.", "r²SCAN can give a metal moments that are too large, or that the real one lacks, and can choose the wrong order."], "values": {"mean_charges_e": {"Zr": 0.78, "Ti": 0.33, "Co": -2.1}, "charges_of_unlike_sites_e": {"Ti1": -0.01, "Ti2": 0.67}, "mean_basin_volumes_Å3": {"Zr": 17.5, "Ti": 15.4, "Co": 22.7}}, "structure": {"cell": {"a": 9.685, "b": 4.459, "c": 5.519, "beta": 121.4}, "sites": [["Zr", "2a", 0, 0, 0], ["Ti", "4i", 0.2895, 0, 0.6526], ["Ti", "4i", 0.3506, 0, 0.1968], ["Co", "2c", 0, 0, 0.5]], "relaxed_in": "r²SCAN", "starting_structure": "a calculated one from the Alexandria database"}, "ground_state": {"method": "r²SCAN", "program": "our DFT code", "energy_above_hull_meV_per_atom": 77, "magnetic_order": "antiferromagnetic"}, "run_times": {"this_property": ["Our DFT code, r²SCAN single point with Bader charges (12 atoms, 480 k-points, spin-polarised): 2.6 min on 16 vCPUs (Intel Xeon)."]}}